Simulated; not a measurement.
{"series": "an adatom's exchange into the top layer, as the crystal changes (dopant: N; face: (001)-2×1; cover: none; strain: that of growth on Si)", "what_changes": "the crystal", "about": "These values are gathered from the members' own records, and the series may have further members that aren't given here. A pair of members is compared in the methods that have both. The methods disagree on it if two put it in opposite orders, each by more than any stated margin, and it's otherwise too close to tell if one is within that margin. Signs are counted likewise. A percentage is null where the mean size is within the margin. Agreement between methods doesn't show that they're right.", "quantities": [{"quantity": "the barrier from the lowest earlier minimum on the surface to the saddle, in eV", "methods_and_checks": ["Plane-wave PAW DFT on slabs in the DFT code, with no zero-point terms. A learned potential proposed the structures, r²SCAN+rVV10 converged them, and any other method is a single point on those. This sort of step hasn't been checked against measurements. Where 17 of our saddles' energies from the gas were set against experiments, mostly for small molecules on silicon and metals, r²SCAN+rVV10 was off by 0.38 eV on average (70% of their mean size), and too low in 16. On the same structures the error was 0.30 eV (55%) in rev-vdW-DF2, 0.28 eV (51%) in RPBE. RPBE has no dispersion term, so can put a state that dispersion binds, as it does a large adsorbed molecule, far too high. The methods' agreement is therefore also counted without it."], "members": [{"member": "Si", "note": "Its own record lists a doubt. In one of its states a bare dimer is flat, and the methods disagree on what that costs. The program warned of one of its states in HSE06-D3(BJ).", "r²SCAN+rVV10": 1.13, "HSE06-D3(BJ)": 1.11, "rev-vdW-DF2": 0.88, "RPBE": 0.93}, {"member": "Si₀.₅Ge₀.₅", "note": "Its own record lists a doubt. In one of its states a bare dimer is flat, and the methods disagree on what that costs. ", "r²SCAN+rVV10": 1.29, "HSE06-D3(BJ)": 1.27, "rev-vdW-DF2": 1.03, "RPBE": 1.06}, {"member": "Si₀.₇₅Ge₀.₂₅", "note": "Its own record lists a doubt. ", "r²SCAN+rVV10": 0.91, "HSE06-D3(BJ)": 0.91, "rev-vdW-DF2": 0.69, "RPBE": 0.79}], "agreement": {"margin": 0.03, "all methods but RPBE": {"on_each_member's_sign": {"agree": 3, "disagree": 0}, "on_each_pair's_order": {"agree": 3, "disagree": 0}}, "all methods": {"on_each_member's_sign": {"agree": 3, "disagree": 0}, "on_each_pair's_order": {"agree": 3, "disagree": 0}}, "HSE06-D3(BJ) against r²SCAN+rVV10": {"on_each_member's_sign": {"agree": 3, "disagree": 0}, "on_each_pair's_order": {"agree": 3, "disagree": 0}, "mean_difference": -0.0133, "mean_absolute_difference_as_percent_of_the_mean_size": 1.2, "mean_absolute_difference_in_changes_between_members_as_percent_of_their_mean_size": 5.3}, "rev-vdW-DF2 against r²SCAN+rVV10": {"on_each_member's_sign": {"agree": 3, "disagree": 0}, "on_each_pair's_order": {"agree": 3, "disagree": 0}, "mean_difference": -0.243, "mean_absolute_difference_as_percent_of_the_mean_size": 21.9, "mean_absolute_difference_in_changes_between_members_as_percent_of_their_mean_size": 10.5}, "RPBE against r²SCAN+rVV10": {"on_each_member's_sign": {"agree": 3, "disagree": 0}, "on_each_pair's_order": {"agree": 3, "disagree": 0}, "mean_difference": -0.183, "mean_absolute_difference_as_percent_of_the_mean_size": 16.5, "mean_absolute_difference_in_changes_between_members_as_percent_of_their_mean_size": 28.9}}}, {"quantity": "the largest rise on the whole way from the reactants to the products, any desorption included, in eV", "methods_and_checks": ["Plane-wave PAW DFT on slabs in the DFT code, with no zero-point terms. A learned potential proposed the structures, r²SCAN+rVV10 converged them, and any other method is a single point on those. This sort of step hasn't been checked against measurements. Where 17 of our saddles' energies from the gas were set against experiments, mostly for small molecules on silicon and metals, r²SCAN+rVV10 was off by 0.38 eV on average (70% of their mean size), and too low in 16. On the same structures the error was 0.30 eV (55%) in rev-vdW-DF2, 0.28 eV (51%) in RPBE. RPBE has no dispersion term, so can put a state that dispersion binds, as it does a large adsorbed molecule, far too high. The methods' agreement is therefore also counted without it."], "members": [{"member": "Si", "note": "Its own record lists a doubt. In one of its states a bare dimer is flat, and the methods disagree on what that costs. The program warned of one of its states in HSE06-D3(BJ).", "r²SCAN+rVV10": 1.13, "HSE06-D3(BJ)": 1.11, "rev-vdW-DF2": 0.88, "RPBE": 0.93}, {"member": "Si₀.₅Ge₀.₅", "note": "Its own record lists a doubt. In one of its states a bare dimer is flat, and the methods disagree on what that costs. ", "r²SCAN+rVV10": 1.29, "HSE06-D3(BJ)": 1.27, "rev-vdW-DF2": 1.03, "RPBE": 1.06}, {"member": "Si₀.₇₅Ge₀.₂₅", "note": "Its own record lists a doubt. ", "r²SCAN+rVV10": 0.91, "HSE06-D3(BJ)": 0.91, "rev-vdW-DF2": 0.69, "RPBE": 0.79}], "agreement": {"margin": 0.03, "all methods but RPBE": {"on_each_member's_sign": {"agree": 3, "disagree": 0}, "on_each_pair's_order": {"agree": 3, "disagree": 0}}, "all methods": {"on_each_member's_sign": {"agree": 3, "disagree": 0}, "on_each_pair's_order": {"agree": 3, "disagree": 0}}, "HSE06-D3(BJ) against r²SCAN+rVV10": {"on_each_member's_sign": {"agree": 3, "disagree": 0}, "on_each_pair's_order": {"agree": 3, "disagree": 0}, "mean_difference": -0.0133, "mean_absolute_difference_as_percent_of_the_mean_size": 1.2, "mean_absolute_difference_in_changes_between_members_as_percent_of_their_mean_size": 5.3}, "rev-vdW-DF2 against r²SCAN+rVV10": {"on_each_member's_sign": {"agree": 3, "disagree": 0}, "on_each_pair's_order": {"agree": 3, "disagree": 0}, "mean_difference": -0.243, "mean_absolute_difference_as_percent_of_the_mean_size": 21.9, "mean_absolute_difference_in_changes_between_members_as_percent_of_their_mean_size": 10.5}, "RPBE against r²SCAN+rVV10": {"on_each_member's_sign": {"agree": 3, "disagree": 0}, "on_each_pair's_order": {"agree": 3, "disagree": 0}, "mean_difference": -0.183, "mean_absolute_difference_as_percent_of_the_mean_size": 16.5, "mean_absolute_difference_in_changes_between_members_as_percent_of_their_mean_size": 28.9}}}, {"quantity": "the reaction energy, in eV"}]}